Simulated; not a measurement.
{"formula": "TlAtO3", "space_group": "R3m", "property": "electric field gradients and quadrupole couplings", "method": {"name": "r²SCAN", "program": "dft", "known_error": "In our tests on 74 crystals, 83 quadrupole couplings of various elements lay typically 10% from the measured ones, and within 25% four times in five, though small ones can be far off."}, "notes": ["The gradients are for atoms at rest. Vzz is the tensor's principal value of largest size. A coupling is the size of eQVzz/h, for the isotope's tabulated quadrupole moment Q (Stone, IAEA, INDC(NDS)-0833, 2021).", "Spin–orbit coupling is left out, which can move the gradients at and beside Tl and At. In our tests it moved some heavy elements' by next to nothing, and Bi's in Bi₂Se₃ by over half.", "We haven't compared a gradient at Tl and At with measurement, so the known error doesn't cover it.", "The remaining notes are on the crystal's structure and ground state.", "Nearly all the compounds of At from which the hull is built are copies of like elements' compounds, so a missing competing phase is likelier than usual.", "Spin–orbit coupling, left out unless a result names it, is strong in At. In our r²SCAN tests it raised four astatides' formation energies by 0.2 eV per At atom, lowered KAtF₄'s by as much, and narrowed the astatides' gaps by up to 0.9 eV.", "The gap in r²SCAN is typically 20 to 30% too narrow, by our tests.", "With spin–orbit coupling a gap in r²SCAN is usually too narrow, so it needn't be nearer the real one than the gap without."], "values": {"sites": {"Tl": {"Vzz_1e21_V_per_m2": -0.021, "asymmetry": 0.0}, "At": {"Vzz_1e21_V_per_m2": -59.0, "asymmetry": 0.0}, "O": {"Vzz_1e21_V_per_m2": 12.9, "asymmetry": 0.0, "Vzz_axis": "towards a neighbouring At", "isotope": "17O", "quadrupole_coupling_size_MHz": 7.96, "highest_NQR_line_MHz": 2.39}}}, "structure": {"cell": {"a": 6.25, "c": 7.759}, "sites": [["Tl", "3a", 0, 0, 0], ["At", "3a", 0, 0, 0.4988], ["O", "9b", 0.1777, 0.8223, 0.2949]], "relaxed_in": "r²SCAN", "starting_structure": "a guess, made by putting other elements into another crystal's structure, with its cell estimated from like compounds, by learned potentials and a fit to DFT's volumes"}, "ground_state": {"method": "r²SCAN", "program": "dft", "energy_above_hull_meV_per_atom": 10, "magnetic_order": "none"}, "notes_on_the_results": {"notes": ["Among the atoms of O, Vzz lies along 3 different directions.", "By Löwdin's projections, O's p orbital along the axis of Vzz holds 1.43 electrons, and the two across it 1.79 each on average. These counts move charge from anions to cations, so they compare only between sites with like neighbours, and to about 0.03 electron. In our tests such counts followed large changes of a gradient, but not always those of about 10%."]}, "run_times": {"this_property": ["r²SCAN single point with electric field gradients (5 atoms, 500 k-points): 14 s on 4 vCPUs (Intel Xeon).", "r²SCAN single point (5 atoms, 500 k-points): 14 s on 4 vCPUs (Intel Xeon).", "Together these used 1.9 vCPU-minutes."]}}